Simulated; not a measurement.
{"step": "CuCl* + Si* → Cu* + SiCl*", "face": "Cu(111)", "about": "Part of a network of reactions for the thermal atomic layer deposition of Cu on itself. The slab was cut from the crystal at rev-vdW-DF2's lattice (a = 3.608 Å), and is 6.2 Å thick, with its lowest 50% of atoms held. In rev-vdW-DF2's tests of this slab with Cl, CO and an adatom, a finer k-mesh than the energies' moved an energy of adsorption by up to 0.02 eV (1.4%), a wider cell (where the site was the same) by 0.03 eV (2.2%), and more held layers by 0.04 eV (3.0%), where the percentages are of those energies' mean size.", "method": "Plane-wave PAW DFT in our DFT code. rev-vdW-DF2 made the structures and vibrations, from starts that learned potentials proposed, and r²SCAN+rVV10, optB88-vdW and RPBE are single points on those structures. optB88-vdW is close kin to rev-vdW-DF2, so their agreement shows little, and RPBE has no dispersion, so it binds large fragments too weakly. A star marks what is adsorbed. Each fragment is alone in its cell on a clean face, where a film that grows is crowded and rough. Energies are electronic, with no zero-point energy unless they say so. The slab is Cu64, with its lowest 32 atoms held, in a cell of 0.90 nm² by 22.5 Å, with a dipole correction. Its k-mesh is 2×2 shifted for structures and 4×4 shifted for energies, which are extrapolated from a Gaussian smearing of 0.2 eV. Each energy had a search for lower electronic states. rev-vdW-DF2's also tested for a magnet, and the other methods have spin only where it found one. Wavenumbers are with the slab held still, so by the reduced mass the stretch of a bond to one of its atoms is too low, by up to about half where that atom is much the lighter. Reactants and products are each at their lowest found, and apart, from runs that aren't among those timed here. For a metal complex that any cycle doses, a whole silane, H2, O2, O3 and N2O, that is only among the forms in which it lands from the gas. Atoms count as bonded within 1.22 times the sum of their covalent radii plus 0.1 Å, and hollows of different stacking aren't told apart.", "search": "The learned potential PET-MAD began 18 scans and 40 guesses with the bonds half made, and refined the lowest, which it also tried at 24 other places. Another learned potential climbed from 32 copies of the lowest tops. DFT tried 2 of the lowest paths, and a lower one may exist. Moves between sites and conformers are taken to be faster than the step. One calculator jumped between all these structures, which is the likely cause of any warning on its trajectory's energy.", "known_errors": ["Against 15 barriers of small molecules on Ru, Rh, Ir and NiAl, derived from measurements (three are those of functionals that match molecular beams, one of them RPBE), the mean absolute error was 0.41 eV (46% of the mean size) in rev-vdW-DF2, 0.50 (55%) in r²SCAN+rVV10, 0.35 (39%) in optB88-vdW and 0.16 (18%) in RPBE. On average rev-vdW-DF2 put the 7 from the gas 0.56 eV (77%) too low, the 5 splittings on the surface 0.29 eV (31%) too low and the 3 recombinations 0.28 eV (22%) too high. In rev-vdW-DF2, 29 differences between them of over 0.2 eV (0.87 on average) were 58% off, and 86% had the right sign. So rev-vdW-DF2 missed our pass mark (0.2 eV and 25%, with differences under 50% off and 85% right in sign). RPBE met it. Trends between faces are barely tested. No measured case had a halogen, a precursor or a large ligand, or was on Mo or a silicide.", "In all 26 whole reactions that were checked against tabulated enthalpies (of metal halides, carbonyls and RuO₄), all four methods put the way from the gaseous precursor to the film too far uphill, by a mean 1.6 to 1.9 eV a molecule (47% to 57% of the mean size). Their spread doesn't show this error, and how it's shared among the steps is unknown.", "A random 162 steps were searched again on PET-MAD alone, about three times as hard and from another seed. In rev-vdW-DF2 its top was over 0.1 eV lower (about 14% of a typical barrier) in 24, and that much higher in 11. Only 10 of the lower ones were converged saddles that lead to the products, and those were at most 0.5 eV lower.", "As a test of the program alone, VASP made r²SCAN+rVV10 single points on the same structures for 1099 steps of smaller fragments without spin. Its barriers differed from our DFT code's by a mean 0.004 eV (0.6% of their mean size), and by at most 0.03."], "outcome": "The top is a saddle that was converged on DFT's forces, with a negative curvature along its mode. DFT relaxations from its two sides gave the structures before and after it. Those could stop at 0.05 eV/Å, so either may be a shelf and no true minimum. It's the highest point of a path of several stages, not all of which DFT followed.", "top_above_the_reactants_eV": {"rev-vdW-DF2": -0.09, "r²SCAN+rVV10": -0.01, "optB88-vdW": -0.06, "RPBE": -0.32, "range": "0.31 eV, 258% of their mean size (0.08 eV without RPBE)"}, "reaction_energy_eV": {"rev-vdW-DF2": -0.2, "r²SCAN+rVV10": -0.09, "optB88-vdW": -0.18, "RPBE": -0.46, "range": "0.37 eV, 159% of their mean size (0.11 eV without RPBE)", "signs": "agree"}, "rates": {"about": "By transition-state theory, at kT/h over the highest in free energy of the top and the two sides, with no tunnelling, diffusion or count of equivalent paths. Where two fragments meet, a constant is per site, and is to be multiplied by both coverages. The adsorbate's atoms vibrate harmonically on a rigid slab, with imaginary modes and those under 50 cm⁻¹ raised to that, which understates the entropy of what is loosely bound.", "°C": [200, 300, 400], "forward": {"rev-vdW-DF2_zero_point_change_to_the_top_eV": -0.01, "rev-vdW-DF2_prefactor_over_the_top_at_300_°C_per_s": "4.5e+12", "log10_rate_constant_per_s": {"rev-vdW-DF2": [13.0, 13.1, 13.1], "r²SCAN+rVV10": [12.8, 12.8, 12.8], "optB88-vdW": [13.0, 13.1, 13.1], "RPBE": [13.0, 13.1, 13.1], "range": [0.2, 0.3, 0.3], "range_without_RPBE": [0.2, 0.3, 0.3]}}, "backward": {"rev-vdW-DF2_zero_point_change_to_the_top_eV": -0.02, "rev-vdW-DF2_prefactor_over_the_top_at_300_°C_per_s": "3.0e+12", "log10_rate_constant_per_s": {"rev-vdW-DF2": [10.8, 11.2, 11.6], "r²SCAN+rVV10": [11.7, 11.9, 12.0], "optB88-vdW": [11.0, 11.4, 11.7], "RPBE": [8.0, 8.9, 9.6], "range": [3.7, 3.0, 2.4], "range_without_RPBE": [0.9, 0.7, 0.4]}}}, "in_rev-vdW-DF2": {"apart": {"CuCl*": "Cu to 3 Cu; Cl to 1 Cu", "Si*": "Si to 3 Cu", "Cu*": "Cu to 3 Cu", "SiCl*": "Si to 3 Cu"}, "along_the_path": {"before": {"eV_against_the_top_on_the_structures_mesh": -0.47, "parting_Cu1–Cl2_Å": 2.23, "forming_Cl2–Si3_Å": 4.55, "bonded": "Cu to 3 Cu; Cl to 1 Cu; Si to 3 Cu"}, "top": {"eV_against_the_top_on_the_structures_mesh": 0.0, "parting_Cu1–Cl2_Å": 2.12, "forming_Cl2–Si3_Å": 3.09, "bonded": "Cu to 3 Cu; Si to 3 Cu"}, "after": {"eV_against_the_top_on_the_structures_mesh": -0.24, "parting_Cu1–Cl2_Å": 2.41, "forming_Cl2–Si3_Å": 2.21, "bonded": "Cu to 3 Cu; Si to 3 Cu"}}, "at_the_top": {"bonds_to_the_slab_Å": {"Cu1–Cu(s)": [2.38, 2.54, 2.54], "Si3–Cu(s)": [2.29, 2.35, 2.37]}, "own_bonds_Å": {"Cu1–Cl2": 2.12, "Cu1–Si3": 2.4}, "bader_charge_e": 0.15, "bader_charges_e": {"Cu1": 0.23, "Cl2": -0.5, "Si3": 0.42}, "work_function_eV": {"clean": 5.02, "with_it": 5.89}, "d_band_centre_of_the_bonded_atoms_when_clean_eV": -2.44, "largest_move_of_a_slab_atom_Å": 0.18, "wavenumbers_cm-1": "53i 25 57 81 119 135 241 260 367", "structure_Å": "Cu1 0.00 0.00 1.95; Cl2 0.01 -0.33 4.05; Si3 0.01 -2.39 1.74; Cu(s) -0.01 -1.10 -0.16; Cu(s) -1.28 1.06 0.03; Cu(s) 1.27 1.06 0.03; Cu(s) -1.31 -3.40 0.06; Cu(s) 1.30 -3.40 0.05"}}, "notes": ["In rev-vdW-DF2, optB88-vdW, RPBE the top lies below the reactants or the products, so the barrier is only the rise to the higher of those."], "notes_on_the_results": {"doubts": ["The minimum just before the top, with the reactants side by side, lies 0.56 eV below them apart, so the barrier from there is that much higher."]}, "run_times": ["a search for a fragment's poses with the learned potential PET-MAD (66 atoms): 199 s on 16 vCPUs (AMD EPYC).", "a search for a step's saddles with the learned potential PET-MAD (67 atoms): 633 s on 16 vCPUs (Intel Xeon).", "rev-vdW-DF2 search for a saddle and its ends in our DFT code, with the learned potential PET-MAD choosing the steps, 2 runs (67 atoms): 336 to 2,190 s each on 16 vCPUs (AMD EPYC).", "rev-vdW-DF2 relaxation of a slab in our DFT code (64 atoms): 33 s on 16 vCPUs (AMD EPYC).", "rev-vdW-DF2 single point on a slab in our DFT code, with a search for lower electronic states, 3 runs (64 to 67 atoms): 61 to 413 s each on 16 vCPUs (AMD EPYC, Intel Xeon).", "r²SCAN+rVV10 single point on a slab in our DFT code, with a search for lower electronic states, 2 runs (64 to 67 atoms): 156 to 197 s each on 16 vCPUs (AMD EPYC).", "optB88-vdW single point on a slab in our DFT code, with a search for lower electronic states, 2 runs (64 to 67 atoms): 51 to 93 s each on 16 vCPUs (AMD EPYC).", "RPBE single point on a slab in our DFT code, with a search for lower electronic states, 2 runs (64 to 67 atoms): 42 to 57 s each on 16 vCPUs (AMD EPYC, Intel Xeon).", "searches for saddles and their ends with a learned potential, and not DFT (67 atoms): 8 s on one shared H100.", "rev-vdW-DF2 force constants of an adsorbate by finite differences in our DFT code (67 atoms): 389 s on 16 vCPUs (AMD EPYC)."]}